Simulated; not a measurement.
{"fragment": "BHF2", "formula": "BHF2", "face": "Ir(111)", "about": "Part of a network of reactions for the thermal atomic layer deposition of Ir on itself. The slab was cut from the crystal at rev-vdW-DF2's lattice (a = 3.859 Å), and is 11.1 Å thick, with its lowest 67% of atoms held. In rev-vdW-DF2's tests of this slab with Cl, CO and an adatom, a finer k-mesh than the energies' moved an energy of adsorption by up to 0.02 eV (1.0%), a wider cell (where the site was the same) by 0.05 eV (2.3%), and more held layers by 0.06 eV (2.9%), where the percentages are of those energies' mean size.", "method": "Plane-wave PAW DFT. rev-vdW-DF2 made the structures and vibrations, from starts that learned potentials proposed, and r²SCAN+rVV10, optB88-vdW and RPBE are single points on those structures. optB88-vdW is close kin to rev-vdW-DF2, so their agreement shows little, and RPBE has no dispersion, so it binds large fragments too weakly. A star marks what is adsorbed. Each fragment is alone in its cell on a clean face, where a film that grows is crowded and rough. Energies are electronic, with no zero-point energy unless they say so. The slab is Ir96, with its lowest 64 atoms held, in a cell of 1.03 nm² by 30 Å, with a dipole correction. Its k-mesh is 2×2 shifted for structures and 3×3 shifted for energies, which are extrapolated from a Gaussian smearing of 0.2 eV. Each energy had a search for lower electronic states. rev-vdW-DF2's also tested for a magnet, and the other methods have spin only where it found one. Free molecules and solids were relaxed in rev-vdW-DF2 too, in cells and meshes of their own, and each method has one cutoff for them and the slab. Atoms count as bonded within 1.22 times the sum of their covalent radii plus 0.1 Å, and hollows of different stacking aren't told apart. Wavenumbers are with the slab held still, so by the reduced mass the stretch of a bond to one of its atoms is too low, by up to about half where that atom is much the lighter.", "search": "The learned potential PET-MAD relaxed 112 starts, which were made by docking it at random sites. It then tried 64 changes to the lowest. Another learned potential relaxed 144 more starts. DFT relaxed 7 of the proposed structures.", "known_errors": ["Against 9 binding energies of H, O and small molecules on Ru, Rh and Ir, derived from measurements, the mean absolute error was 0.33 eV (29% of the mean size) in rev-vdW-DF2, 0.49 (43%) in r²SCAN+rVV10, 0.33 (29%) in optB88-vdW and 0.29 (25%) in RPBE. In rev-vdW-DF2, all of them were too strong. RPBE's error is mostly that of NH₃ and two alkanes, which it binds too weakly or not at all. In rev-vdW-DF2, 7 differences between them of over 0.2 eV (0.61 on average) were 25% off, and 100% had the right sign. So rev-vdW-DF2 missed our pass mark (0.2 eV and 25%, with differences under 50% off and 85% right in sign). Trends between faces are barely tested. No measured case had a halogen, a precursor or a large ligand, or was on Mo or a compound.", "A random 75 early fragments were searched again, about three times as hard and from another seed. In rev-vdW-DF2 that found a state over 0.1 eV lower (3% of a mean formation energy) in 6 of them, by at most 0.8 eV. The larger ones among them had had about 50 to 65 starts on PET-MAD, where later ones have 112."], "first_starts_that_became_something_else_on_PET-MAD": {"BF2* + H*": 109}, "outcome": "No minimum was found in which it stays whole. In rev-vdW-DF2 the lowest of its starts relaxed to BF2* + H*.", "run_times": ["a search for a fragment's poses with the learned potential PET-MAD (100 atoms): 863 s on 16 vCPUs (AMD EPYC).", "relaxations with a learned potential, and not DFT (100 atoms): 10 s on one shared H100.", "rev-vdW-DF2 relaxation of a slab, 8 runs (96 to 100 atoms): 58 to 1,373 s each on 16 vCPUs (AMD EPYC, Intel Xeon).", "rev-vdW-DF2 single point on a slab, with a search for lower electronic states, 2 runs (96 atoms): 37 to 456 s each on 16 vCPUs (AMD EPYC).", "r²SCAN+rVV10 single point on a slab, with a search for lower electronic states (96 atoms): 276 s on 16 vCPUs (AMD EPYC).", "optB88-vdW single point on a slab, with a search for lower electronic states (96 atoms): 70 s on 16 vCPUs (AMD EPYC).", "RPBE single point on a slab, with a search for lower electronic states (96 atoms): 52 s on 16 vCPUs (AMD EPYC)."]}